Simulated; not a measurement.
{"formula": "Sc4V2O9", "space_group": "P-3c1", "property": "magnetic ground state among collinear orders", "method": {"name": "r²SCAN+U (U = 1 eV on V)", "program": "dft", "known_error": "On oxides and halides with a U in our tests, it told rightly whether a magnet has a net moment or is an antiferromagnet in 158 of 184, missed measured ordered moments by 0.3 μB on average, and gave an order to 10 of 11 that really have none. Its competing phases and elements may have used one too. Put on one zero, their energies agreed within 0.13 meV per atom in nine of ten, but about one magnetic run in fifty ended in another state."}, "notes": ["The moments are spins alone, and a site's is that within a sphere whose radius is about 0.4 of its atom's shortest bond.", "In our tests on oxides, the gap in r²SCAN with a U missed measured ones by 0.5 eV on average, and was about as often too wide as too narrow."], "caution": "Some of these results are doubtful; see the notes after them.", "values": {"magnetic_order": "antiferromagnetic", "kind_of_order_is_decided_in_this_method": true, "net_moment_μB_per_formula_unit": 0.0, "site_moments_μB": {"V": [1.52, -1.52]}, "list_of_orders": [{"order": "the ground state's order (spins opposed in all of the V–V pairs at 2.86 Å, none at 4.19 Å and 2/3 at 5.24 Å)", "energy_meV_per_magnetic_atom": -7.2}, {"order": "spins opposed in all of the V–V pairs at 2.86 Å, all at 4.19 Å and 2/3 at 5.24 Å", "energy_meV_per_magnetic_atom": -6.7}, {"order": "spins opposed in all of the V–V pairs at 2.86 Å, all at 4.19 Å and none at 5.24 Å", "energy_meV_per_magnetic_atom": -4.9}, {"order": "spins opposed in all of the V–V pairs at 2.86 Å, none at 4.19 Å and none at 5.24 Å", "energy_meV_per_magnetic_atom": -4.3}, {"order": "parallel spins", "energy_meV_per_magnetic_atom": 0}]}, "structure": {"cell": {"a": 5.242, "c": 14.108}, "sites": [["Sc", "4d", "1/3", "2/3", 0.0251], ["Sc", "4d", "1/3", "2/3", 0.3132], ["V", "4c", 0, 0, 0.1484], ["O", "6f", 0.2909, 0, 0.25], ["O", "12g", 0.0343, 0.3567, 0.9158]], "relaxed_in": "r²SCAN+U (U = 1 eV on V)", "starting_structure": "a calculated one from the Alexandria database"}, "ground_state": {"method": "r²SCAN+U", "program": "dft", "energy_above_hull_meV_per_atom": 48}, "notes_on_the_results": {"notes": ["By their coarse meshes of k-points, the list's energies can be several meV off.", "Spins are opposed in all of the V–V pairs at 2.87 Å. The spins form (012) layers 1.6 to 2.3 Å apart, two up and two down.", "This is the lowest state found from ten collinear starts. The list's distances and energies, per V, are from rougher runs with fewer k-points, on the structure relaxed from parallel spins. With the two compared states relaxed and with the full k-points, this state lies 7.5 meV per V below parallel spins. The list leaves out further states, from −2.4 up.", "The electrons with a U may settle in several states, and this is the lowest that a search found in this cell."]}}